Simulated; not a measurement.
{"formula": "GdZn", "space_group": "Pm-3m", "property": "Mössbauer parameters", "of": {"nucleus": "155Gd"}, "method": {"name": "r²SCAN", "program": "dft", "known_error": "In our tests its isomer shifts missed 17 measured ones by 0.02 mm/s on average, of a range of 0.7."}, "notes": ["The parameters are for atoms at rest. Velocities are for the γ ray of 86.5 keV.", "The isomer shift is against a source in SmPd₃, from the density at the nucleus by a straight line that is fitted to the measured shifts of 17 sites. Thirteen of those sites are in closely related silicides, and none is in an oxide.", "The remaining notes are on the crystal's structure and ground state.", "r²SCAN can choose the wrong magnetic order in a metal."], "values": {"sites": {"Gd": {"isomer_shift_mm_per_s": 0.26, "quadrupole_coupling_mm_per_s": 0}}}, "structure": {"cell": {"a": 3.584}, "sites": [["Gd", "1a", 0, 0, 0], ["Zn", "1b", 0.5, 0.5, 0.5]], "relaxed_in": "r²SCAN", "starting_structure": "a measured one from the Crystallography Open Database"}, "ground_state": {"method": "r²SCAN", "program": "dft", "energy_above_hull_meV_per_atom": 0, "magnetic_order": "ferromagnetic"}, "notes_on_the_results": {"notes": ["No hyperfine field is given, since in our tests at Eu and Gd its contact part was 3 to 8 times the whole measured field."]}, "run_times": {"this_property": ["r²SCAN single point with electric field gradients, 2 runs (2 atoms, spin-polarised): 24 s (8,788 k-points) and 46 s (21,296 k-points) on 4 vCPUs (AMD EPYC)."]}}